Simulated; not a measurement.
{"formula": "Tl2BaTcI8", "space_group": "P-1", "property": "electric field gradients and quadrupole couplings", "method": {"name": "r²SCAN+rVV10", "program": "dft", "known_error": "In our tests on 74 crystals, none a known magnet or with a U, 83 quadrupole couplings lay typically 10% from the measured ones, but small ones can be far off, and in four salts with nearly degenerate d orbitals Fe's Mössbauer splittings were mostly 1.6 to 3 times too large."}, "notes": ["The gradients are for atoms at rest. Vzz is the tensor's principal value of largest size. A coupling is the size of eQVzz/h, for the isotope's tabulated quadrupole moment Q (Stone, IAEA, INDC(NDS)-0833, 2021). A site's number counts its element's sites in the structure's order.", "Spin–orbit coupling is left out, which can move the gradients at and beside Tl and I. In our tests it moved some heavy elements' by next to nothing, and Bi's in Bi₂Se₃ by over half.", "We haven't compared a gradient at Tl with measurement, so the known error doesn't cover it.", "The gradients are those of the magnetic state, whose order, uneven filling of the orbitals or slight distortion can give a site a gradient or an asymmetry that the structure's symmetry forbids. Where it makes a site's atoms differ, the largest is given. An NQR line leaves out the hyperfine field of that order, which would split it.", "The remaining notes are on the crystal's structure and ground state.", "Without a U, the gap in r²SCAN+rVV10 of a compound with moments on an open d shell can be several times too narrow.", "r²SCAN+rVV10 can choose the wrong magnetic order, or give one to a crystal that really has none."], "caution": "Some of these results are doubtful; see the notes after them.", "values": {"sites": {"Tl": {"Vzz_1e21_V_per_m2": -5.73, "asymmetry": 0.66}, "Ba": {"Vzz_1e21_V_per_m2": -10.5, "asymmetry": 0.87, "isotope": "137Ba", "quadrupole_coupling_size_MHz": 60.2, "highest_NQR_line_MHz": 33.7}, "Tc": {"Vzz_1e21_V_per_m2": -6.03, "asymmetry": 0.91, "isotope": "99Tc", "quadrupole_coupling_size_MHz": 18.8, "highest_NQR_line_MHz": 2.91}, "I1": {"Vzz_1e21_V_per_m2": 43.4, "asymmetry": 0.14, "Vzz_axis": "towards a neighbouring Tc", "isotope": "127I", "quadrupole_coupling_size_MHz": 722, "highest_NQR_line_MHz": 216}, "I2": {"Vzz_1e21_V_per_m2": 5.09, "asymmetry": 0.83, "Vzz_axis": "at 59° to its shortest bond (to Tl)", "isotope": "127I", "quadrupole_coupling_size_MHz": 84.6, "highest_NQR_line_MHz": 23.0}, "I3": {"Vzz_1e21_V_per_m2": 41.2, "asymmetry": 0.02, "Vzz_axis": "towards a neighbouring Tc", "isotope": "127I", "quadrupole_coupling_size_MHz": 685, "highest_NQR_line_MHz": 206}, "I4": {"Vzz_1e21_V_per_m2": 46.6, "asymmetry": 0.2, "Vzz_axis": "towards a neighbouring Tc", "isotope": "127I", "quadrupole_coupling_size_MHz": 775, "highest_NQR_line_MHz": 231}}}, "structure": {"cell": {"a": 6.892, "b": 8.242, "c": 9.341, "alpha": 78.41, "beta": 70.96, "gamma": 78.6}, "sites": [["Tl", "2i", 0.3871, 0.4622, 0.7771], ["Ba", "1a", 0, 0, 0], ["Tc", "1f", 0.5, 0, 0.5], ["I", "2i", 0.1524, 0.8472, 0.64], ["I", "2i", 0.1633, 0.596, 0.1131], ["I", "2i", 0.2619, 0.3027, 0.4974], ["I", "2i", 0.4697, 0.9818, 0.2135]], "relaxed_in": "r²SCAN+rVV10", "starting_structure": "a calculated one from the Alexandria database"}, "ground_state": {"method": "r²SCAN+rVV10", "program": "dft", "energy_above_hull_meV_per_atom": 51, "magnetic_order": "antiferromagnetic"}, "notes_on_the_results": {"notes": ["By Löwdin's projections, I1's p orbital along the axis of Vzz holds 1.56 electrons, and the two across it 1.82 each on average; I3's p orbital along the axis of Vzz holds 1.56 electrons, and the two across it 1.81 each on average; I4's p orbital along the axis of Vzz holds 1.57 electrons, and the two across it 1.84 each on average. These counts move charge from anions to cations, so they compare only between sites with like neighbours, and to about 0.03 electron. In our tests such counts followed large changes of a gradient, but not always those of about 10%.", "Where the asymmetry is near 1, Vzz's sign and axis say little.", "The remaining notes are on the crystal's structure and ground state.", "The crystal's strongest bonds, judged by their lengths, formed layers before its relaxation, and now form a three-dimensional network."]}, "run_times": {"this_property": ["r²SCAN+rVV10 single point with electric field gradients (24 atoms, 48 k-points, spin-polarised): 2.0 min on 16 vCPUs (Intel Xeon).", "r²SCAN+rVV10 single point (24 atoms, 48 k-points, spin-polarised): 3.0 min on 16 vCPUs (Intel Xeon).", "Together these used 80 vCPU-minutes."]}}